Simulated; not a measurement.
{"formula": "C14H15BrINO2", "space_group": "P-1", "property": "relaxed structure and formation energy", "method": {"name": "r²SCAN+rVV10", "program": "dft", "known_error": "On molecular and organic crystals with hydrogen in our tests, none with a Hubbard U, it put 14 formation energies 0.1 eV per atom below their measured enthalpies, and made volumes 5% too small, on average. Its competing phases and elements may have used any of our builds. Put on one zero, their energies agreed within 0.13 meV per atom in nine of ten, but about one magnetic run in fifty ended in another state."}, "notes": ["The values with spin–orbit coupling rest on a further run, with no atom moved. All the others leave it out.", "The hull is built from a list of measured and predicted phases of these elements, in the same method. Most of those were relaxed by a learned potential and then loosely by DFT, which in a few left the potential's cell as it was.", "The formation energy leaves out zero-point energy, which matters with so much hydrogen, and in our tests those of compounds rich in N–H bonds lay 0.06 to 0.19 eV per atom below their measured enthalpies.", "The cohesive energy is relative to free atoms, and not to free molecules.", "An organic compound can lie far above the hull and still keep, since its bonds change only over high barriers.", "The groups are judged by their atoms' distances, and leave out bonds to metals.", "A label such as C1 counts that element's sites, in the structure's order.", "Our list of phases has no other structure of this formula, so none was compared.", "In a crystal of molecules, the gap in r²SCAN+rVV10 was typically 35 to 45% narrower than by G₀W₀ in our tests."], "structure": {"cell": {"a": 7.184, "b": 7.86, "c": 12.768, "alpha": 72.37, "beta": 85.82, "gamma": 87.94}, "sites": [["C", "2i", 0.0023, 0.2929, 0.3577], ["C", "2i", 0.0141, 0.6596, 0.8708], ["C", "2i", 0.0593, 0.7492, 0.3426], ["C", "2i", 0.1001, 0.7015, 0.4512], ["C", "2i", 0.111, 0.1615, 0.6969], ["C", "2i", 0.1384, 0.2563, 0.185], ["C", "2i", 0.1473, 0.2318, 0.2967], ["C", "2i", 0.1503, 0.6189, 0.7], ["C", "2i", 0.1555, 0.5983, 0.8112], ["C", "2i", 0.2186, 0.7102, 0.2703], ["C", "2i", 0.2547, 0.9654, 0.9754], ["C", "2i", 0.2888, 0.6136, 0.4678], ["C", "2i", 0.2825, 0.0212, 0.8518], ["C", "2i", 0.3663, 0.6163, 0.3514], ["H", "2i", 0.022, 0.6444, 0.9574], ["H", "2i", 0.1373, 0.199, 0.5009], ["H", "2i", 0.1308, 0.8842, 1.005], ["H", "2i", 0.1767, 0.6275, 0.221], ["H", "2i", 0.2399, 0.0816, 1.0054], ["H", "2i", 0.2528, 0.209, 0.1406], ["H", "2i", 0.2646, 0.5673, 0.6587], ["H", "2i", 0.2712, 0.8346, 0.2115], ["H", "2i", 0.2777, 0.4774, 0.524], ["H", "2i", 0.3024, 0.9068, 0.8205], ["H", "2i", 0.3784, 0.6869, 0.5045], ["H", "2i", 0.3756, 0.8867, 0.0111], ["H", "2i", 0.3938, 0.4808, 0.348], ["H", "2i", 0.4035, 0.1073, 0.8219], ["H", "2i", 0.4984, 0.6868, 0.3312], ["O", "2i", 0.1176, 0.1193, 0.8071], ["O", "2i", 0.2412, 0.1253, 0.638], ["N", "2i", 0.0182, 0.2641, 0.4691], ["I", "2i", 0.3879, 0.0999, 0.3667], ["Br", "2i", 0.3691, 0.487, 0.8852]], "relaxed_in": "r²SCAN+rVV10", "before_relaxation": {"source": "a measured one from the Crystallography Open Database", "space_group": "P-1", "cell": {"a": 7.307, "b": 7.967, "c": 12.847, "alpha": 72.99, "beta": 86.5, "gamma": 87.15}, "sites": [["C", "2i", 0.0022, 0.291, 0.3586], ["C", "2i", 0.0142, 0.6597, 0.8689], ["C", "2i", 0.0574, 0.7521, 0.3443], ["C", "2i", 0.0955, 0.7049, 0.4509], ["C", "2i", 0.1154, 0.1592, 0.6945], ["C", "2i", 0.1367, 0.2602, 0.1864], ["C", "2i", 0.147, 0.2319, 0.2972], ["C", "2i", 0.1508, 0.6245, 0.6984], ["C", "2i", 0.155, 0.6004, 0.8087], ["C", "2i", 0.2123, 0.7127, 0.2713], ["C", "2i", 0.2564, 0.9701, 0.9729], ["C", "2i", 0.2856, 0.6187, 0.4674], ["C", "2i", 0.2867, 0.022, 0.8505], ["C", "2i", 0.3591, 0.6199, 0.3527], ["H", "2i", 0.0224, 0.6454, 0.9446], ["H", "2i", 0.115, 0.213, 0.496], ["H", "2i", 0.1489, 0.8966, 0.9945], ["H", "2i", 0.1732, 0.6345, 0.23], ["H", "2i", 0.2359, 0.0758, 0.9968], ["H", "2i", 0.2373, 0.2232, 0.1471], ["H", "2i", 0.2514, 0.584, 0.6607], ["H", "2i", 0.2589, 0.8219, 0.2193], ["H", "2i", 0.2792, 0.4971, 0.5162], ["H", "2i", 0.3096, 0.9165, 0.8252], ["H", "2i", 0.365, 0.6861, 0.4992], ["H", "2i", 0.3647, 0.904, 0.0068], ["H", "2i", 0.3836, 0.4982, 0.3495], ["H", "2i", 0.3937, 0.0982, 0.8274], ["H", "2i", 0.4752, 0.6835, 0.3342], ["O", "2i", 0.1196, 0.1169, 0.8054], ["O", "2i", 0.2422, 0.1241, 0.6388], ["N", "2i", 0.0194, 0.2614, 0.469], ["I", "2i", 0.3838, 0.1029, 0.367], ["Br", "2i", 0.3674, 0.4905, 0.8833]]}}, "values": {"formation_energy_eV_per_atom": -0.149, "energy_above_hull_meV_per_atom": 217, "cohesive_energy_eV_per_atom": 4.75, "band_gap_eV": 2.85, "gap_is_direct": false, "least_direct_gap_eV": 2.91, "density_g_per_cm3": 2.11, "volume_Å3_per_atom": 10.08, "magnetic_order": "none", "formation_energy_with_spin_orbit_eV_per_atom": -0.148, "band_gap_with_spin_orbit_eV": 2.85, "least_direct_gap_with_spin_orbit_eV": 2.9, "covalent_groups_of_non_metals_per_formula_unit": {"C14H15BrINO2": 1}, "dimensions_of_bonding": 0, "is_polar": false, "nearest_neighbours_Å": {"H–N": 1.03, "C–H": 1.08, "C–O": 1.24, "C–N": 1.36, "C–C": 1.37, "C–Br": 1.9, "C–I": 2.1}, "neighbours": {"C1 and C4": "1 N at 1.36 to 1.38 Å and 2 C at 1.37 to 1.50 Å", "C2, C6 and C8": "1 H at 1.08 Å and 2 C at 1.38 to 1.41 Å (C–C–C 117 to 121°)", "C3": "3 C (1 at 1.37, 1 at 1.43 and 1 at 1.50 Å)", "C5": "2 O at 1.24 and 1.35 Å and 1 C at 1.43 Å", "C7": "2 C at 1.39 and 1.41 Å (121° apart) and 1 I at 2.10 Å", "C9": "2 C at 1.38 Å (123° apart) and 1 Br at 1.90 Å", "C10, C12 and C14": "2 H at 1.09 to 1.10 Å (106 to 107° apart) and 2 C at 1.50 to 1.54 Å (C–C–C 104 to 107°)", "C11": "3 H at 1.09 Å and 1 C at 1.50 Å", "C13": "2 H at 1.09 Å (108° apart), 1 O at 1.45 Å and 1 C at 1.50 Å (O–C–C 108°)", "H1, H3, H4, H5, H6, H7, H8, H9, H10, H11, H12, H13, H14 and H15": "1 C at 1.08 to 1.10 Å", "H2": "1 N at 1.03 Å, facing 1 O at 1.87 Å (N–H···O 137°)", "O1": "2 C at 1.35 and 1.45 Å (115° apart)", "O2": "1 C at 1.24 Å", "N": "1 H at 1.03 Å and 2 C at 1.36 and 1.38 Å (C–N–C 132°)", "I": "1 C at 2.10 Å", "Br": "1 C at 1.90 Å"}, "lowest_mixture_of_other_formulas": [{"formula": "C", "share_of_atoms": 0.365}, {"formula": "CH4", "space_group": "I-43m", "share_of_atoms": 0.233, "formation_energy_eV_per_atom": -0.258, "structure_is_from": "the Materials Project"}, {"formula": "(H3O)Br·2H2O", "space_group": "Cc", "share_of_atoms": 0.216, "formation_energy_eV_per_atom": -0.978, "structure_is_from": "the Materials Project"}, {"formula": "NH4I", "space_group": "P4/nmm", "share_of_atoms": 0.088, "formation_energy_eV_per_atom": -0.499, "structure_is_from": "the Materials Project"}, {"formula": "NH4Br", "space_group": "P-43m", "share_of_atoms": 0.059, "formation_energy_eV_per_atom": -0.6, "structure_is_from": "the Materials Project"}, {"formula": "NH4I3", "space_group": "Pnma", "share_of_atoms": 0.039, "formation_energy_eV_per_atom": -0.387, "structure_is_from": "the Materials Project"}], "energy_above_that_mixture_meV_per_atom": 217}, "measured": ["Measured at 120 K: a = 7.307 Å, b = 7.967 Å, c = 12.847 Å, α = 72.99°, β = 86.50° and γ = 87.15° (Barnes et al., IUCrData, 2016; COD 1542481). The relaxed volume is 4.0% smaller. In the measured cell, the relaxed fractional coordinates put every atom but H within 0.07 Å of its measured place, and every H within 0.20 Å. A measured place of H is often rough, above all where it was found with X-rays, which hardly see H and put it too near the atom that it is bonded to."], "notes_on_the_results": {"notes": ["DFT reaches this structure both by itself and after a learned potential has taken the relaxation's first steps. No distortion of lower symmetry was looked for, except any that an order of spins or orbitals brings, so the crystal may be unstable against one.", "The strongest bonds, judged by their lengths, form separate C₁₄H₁₅O₂NIBr groups, and the shortest contact between those is H–H at 2.21 Å. Between atoms other than H it is O–I at 3.15 Å.", "The formation energy is relative to graphite, H₂ molecules, O₂ molecules, N₂ molecules, solid I₂ and solid Br₂.", "No moments survive from a start with parallel spins.", "The band gap is indirect, from the zone-boundary point k = (0.5, 0.5, 0.5) to the zone-boundary point k = (0, 0, 0.5). The least direct gap lies at a point near k = (0.19, 0.22, 0.6). Here k is in the reciprocal axes of the conventional cell."]}, "run_times": {"relaxation_and_ground_state": ["The learned potential PET-MAD, first guess at the structure, which DFT may not use (68 atoms): 68 s on 4 vCPUs (AMD EPYC).", "r²SCAN+rVV10 single point, 3 runs (68 atoms): from 9 s (12 k-points) to 43 s (18 k-points, spin-polarised) on 16 vCPUs (AMD EPYC), summing to 66 s.", "r²SCAN+rVV10 relaxation, 4 runs (68 atoms): from 12 s (18 k-points, 2 steps) to 2.1 min (18 k-points, 14 steps) on 16 vCPUs (Intel Xeon), summing to 4.0 min.", "r²SCAN+rVV10 single point with band energies, 3 runs (68 atoms, 18 k-points): from 16 s (bands at 15 k-points) to 60 s (bands at 96 k-points) on 16 vCPUs, summing to 97 s.", "r²SCAN+rVV10+SOC single point with band energies (68 atoms, 12 k-points, bands at 15 k-points): 29 s on 16 vCPUs (AMD EPYC).", "Together these used 2.0 vCPU-hours."]}}